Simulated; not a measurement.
{"formula": "YAg3S3", "space_group": "R-3", "property": "Seebeck coefficient against doping and temperature", "of": {"carriers": "holes"}, "method": {"name": "Boltzmann equation at a constant relaxation time, on HSE06's bands with spin–orbit coupling, as our own script fitted them to its levels and r²SCAN's", "program": "The DFT code and BoltzTraP2 26.3.1", "known_error": "In our only tests with gaps over 1 eV in r²SCAN, on three oxides and TiCoSb, whose gaps reach 2.2 eV, it fell short of all 14 measured coefficients, typically by a third."}, "notes": ["BoltzTraP2 interpolated the bands from 172 k-points that symmetry leaves distinct, and misses further points near the edges by about 2 meV.", "Each mass is that of one parabolic band with as many holes and the same conductivity or Seebeck coefficient.", "The values without an axis are for grains of all orientations side by side.", "While one sign of carrier conducts, the coefficient depends on how the relaxation time changes with energy, and not on its length. The second set of values has scattering in proportion to the density of states, which in doped crystals missed measurements by more, nearly always falling short, and sometimes had the wrong sign.", "The highest power factor is sought among the dopings of 10¹⁷ to 10²¹ per cm³ that give the coefficient the carriers' own sign, and leave the Fermi level within 0.5 eV of the gap.", "Doping only moves the Fermi level in the static crystal's bands, which is crude at 10²¹ per cm³. Phonon drag and polarons are left out, and whether the crystal can be so doped or so heated isn't calculated.", "The remaining notes are on the crystal's structure and ground state.", "r²SCAN puts Cu's and Ag's filled d levels too high, so such a compound's gap is typically 0.6 to 1.1 eV too narrow, and can close."], "caution": "The crystal's structure or ground state is in some doubt; see the notes after the results.", "values": {"net_doping_per_cm3": [1e+18, 1e+19, 1e+20, 1e+21], "seebeck_coefficient_microvolt_per_K": {"300 K": [529, 338, 195, 70], "600 K": [678, 480, 290, 114], "900 K": [733, 535, 338, 150]}, "seebeck_coefficient_with_scattering_by_density_of_states_microvolt_per_K": {"300 K": [414, 221, 57, 20], "600 K": [548, 351, 165, 38], "900 K": [628, 431, 237, 72]}, "seebeck_coefficient_by_axis_microvolt_per_K": {"a": {"300 K": [615, 423, 255, 73], "600 K": [711, 513, 316, 119], "900 K": [747, 549, 351, 154]}, "c": {"300 K": [480, 287, 133, 61], "600 K": [628, 431, 246, 103], "900 K": [705, 508, 313, 141]}}, "conductivity_over_relaxation_time_1e18_per_ohm_m_s": {"300 K": [0.046, 0.46, 4.1, 31], "600 K": [0.032, 0.32, 3.1, 24], "900 K": [0.023, 0.23, 2.2, 18]}, "conductivity_over_relaxation_time_by_axis_1e18_per_ohm_m_s": {"a": {"300 K": [0.025, 0.26, 3.1, 35], "600 K": [0.029, 0.29, 2.9, 26], "900 K": [0.023, 0.23, 2.3, 19]}, "c": {"300 K": [0.089, 0.85, 6.1, 24], "600 K": [0.039, 0.39, 3.5, 20], "900 K": [0.023, 0.23, 2.2, 16]}}, "fermi_level_below_the_valence_band_top_eV": {"300 K": [-0.08, -0.02, 0.05, 0.17], "600 K": [-0.26, -0.14, -0.01, 0.14], "900 K": [-0.47, -0.29, -0.11, 0.1]}, "conductivity_mass_in_electron_masses": {"300 K": [0.61, 0.62, 0.68, 0.9], "600 K": [0.87, 0.87, 0.91, 1.2], "900 K": [1.2, 1.2, 1.3, 1.6]}, "seebeck_mass_in_electron_masses": {"300 K": [1.3, 1.4, 2.0, 2.4], "600 K": [2.1, 2.1, 2.2, 2.1], "900 K": [2.1, 2.1, 2.1, 2.0]}, "highest_power_factor_over_relaxation_time_1e10_W_per_m_K2_s": {"300 K": 23, "600 K": 38, "900 K": 43}, "doping_at_that_power_factor_per_cm3": {"300 K": 4e+20, "600 K": 5e+20, "900 K": 6e+20}, "seebeck_coefficient_at_that_power_factor_microvolt_per_K": {"300 K": 129, "600 K": 172, "900 K": 187}, "gap_of_these_bands_eV": 2.24}, "structure": {"cell": {"a": 7.231, "c": 19.926}, "sites": [["Ag", "18f", 0.0065, 0.2448, 0.1162], ["Y", "6c", 0, 0, 0.3368], ["S", "18f", 0.0065, 0.388, 0.9207]], "relaxed_in": "r²SCAN", "starting_structure": "a calculated one from the Alexandria database"}, "ground_state": {"method": "r²SCAN", "program": "dft", "energy_above_hull_meV_per_atom": 31, "magnetic_order": "none"}, "notes_on_the_results": {"notes": ["The bands are r²SCAN's, corrected by a fit to HSE06's own levels at 34 k-points. Near the edges the fit misses a point that is left out of it by about 3 meV, on average.", "The bands have a gap of 2.24 eV, against a gap of 1.71 eV in r²SCAN with spin–orbit coupling.", "Within 0.3 eV of their top, the valence bands have maxima at Γ (one valley), at the zone-boundary point k = (0, 0.5, 1) (3 valleys, 0.09 eV lower) and at the zone-boundary point k = (0.5, 0, 0.5) (3 valleys, 0.28 eV lower). Here k is in the reciprocal axes of the conventional cell. Valleys with a barrier of under 15 meV between them count as one.", "The remaining notes are on the crystal's structure and ground state.", "The crystal's relaxation moved far from the starting structure."]}, "run_times": {"this_property": ["r²SCAN+SOC single point with band energies, 7 runs (14 atoms, 50 k-points): from 7 s (bands at 4 k-points) to 50 s (bands at 61 k-points) on 16 vCPUs, summing to 3.4 min.", "Gaussian-process model of a hybrid's correction to the bands, 3 runs: 1 s each on 4 vCPUs (AMD EPYC), summing to 3 s.", "HSE06+SOC single point with band energies, 3 runs (14 atoms, 16 k-points, light settings): from 1.8 min to 2.9 min (both of those: bands at 9 k-points) on 32 vCPUs (Intel Xeon), summing to 6.7 min.", "BoltzTraP2, band interpolation and Boltzmann transport (14 atoms, 10 bands, 172 irreducible k-points): 3 s on 4 vCPUs (AMD EPYC).", "BoltzTraP2, band interpolation and search for valleys (14 atoms, 10 bands, 172 irreducible k-points): 2 s on 4 vCPUs (AMD EPYC).", "Together these used 4.5 vCPU-hours."]}}